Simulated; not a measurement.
{"formula": "TlSbBr6", "space_group": "C2/c", "property": "relaxed structure and formation energy", "method": {"name": "r²SCAN+rVV10", "program": "our DFT code"}, "notes": ["The values with spin–orbit coupling rest on a further run, with no atom moved. All the others leave it out. In our tests on six compounds, our DFT code and VASP differed by 0.01 eV per atom on average in the coupling's effect on the formation energy.", "The hull is built from a list of measured and predicted phases of these elements, in the same method. Most of those were relaxed by a learned potential and then loosely by DFT, which in a few left the potential's cell as it was.", "Without spin–orbit coupling, which lowers free atoms of Tl, Pb, Bi and Po, the cohesive energy is too high.", "A label such as Br1 counts that element's sites, in the structure's order.", "The formation energy is relative to hcp Tl, rhombohedral Sb and solid Br₂.", "Our list of phases has no other structure of this formula, so none was compared.", "Without spin–orbit coupling, the gap in r²SCAN+rVV10 of a halide of Tl or Pb is typically about 10% too narrow."], "values": {"formation_energy_eV_per_atom": -0.612, "energy_above_hull_meV_per_atom": 8, "cohesive_energy_eV_per_atom": 2.37, "band_gap_eV": 1.05, "gap_is_direct": false, "least_direct_gap_eV": 1.18, "density_g_per_cm3": 5.0, "volume_Å3_per_atom": 33.42, "magnetic_order": "none", "formation_energy_with_spin_orbit_eV_per_atom": -0.587, "band_gap_with_spin_orbit_eV": 1.04, "least_direct_gap_with_spin_orbit_eV": 1.15, "dimensions_of_bonding": 3, "is_polar": false, "nearest_neighbours_Å": {"Sb–Br": 2.57, "Tl–Br": 3.41}, "neighbours": {"Tl": "10 Br at 3.41 to 3.60 Å", "Sb": "6 Br (2 at 2.57 and 4 at 2.59 Å) [SbBr₆ octahedron]", "Br1": "1 Sb at 2.57 Å and 1 Tl at 3.42 Å (Sb–Br–Tl 90°)", "Br2": "1 Sb at 2.59 Å and 2 Tl at 3.41 Å", "Br3": "1 Sb at 2.59 Å and 2 Tl at 3.53 and 3.60 Å"}, "lowest_mixture_of_other_formulas": [{"formula": "SbBr3", "space_group": "Pnma", "share_of_atoms": 0.5, "formation_energy_eV_per_atom": -0.663, "structure_is_from": "the Materials Project"}, {"formula": "TlBr3", "space_group": "C2/m", "share_of_atoms": 0.5, "formation_energy_eV_per_atom": -0.577, "structure_is_by_analogy": true}], "energy_above_that_mixture_meV_per_atom": 8}, "structure": {"cell": {"a": 10.174, "b": 9.542, "c": 11.016, "beta": 91.1}, "sites": [["Tl", "4e", 0, 0.5306, 0.25], ["Sb", "4c", 0.25, 0.25, 0], ["Br", "8f", 0.0095, 0.191, 0.9454], ["Br", "8f", 0.195, 0.4851, 0.5025], ["Br", "8f", 0.1988, 0.2286, 0.2284]], "relaxed_in": "r²SCAN+rVV10", "before_relaxation": {"source": "a guess, made by putting other elements into another crystal's structure, and relaxing or resizing it with learned potentials", "space_group": "C2/c", "cell": {"a": 10.735, "b": 8.983, "c": 11.752, "beta": 95.83}, "sites": [["Tl", "4e", 0, 0.5137, 0.25], ["Sb", "4c", 0.25, 0.25, 0], ["Br", "8f", 0.0275, 0.1771, 0.9174], ["Br", "8f", 0.1825, 0.4747, 0.5105], ["Br", "8f", 0.1931, 0.2022, 0.2055]]}}, "notes_on_the_results": {"notes": ["DFT reaches this structure both by itself and after a learned potential has taken the relaxation's first steps. No distortion of lower symmetry was looked for, except any that an order of spins or orbitals brings, so the crystal may be unstable against one.", "Through its 10 Br, Tl shares faces with 2 Sb, edges with 2 Tl and 2 Sb, and corners with 4 Tl. Through its 6 Br, Sb shares faces with 2 Tl, and edges with 2 Tl.", "No moments survive from a start with parallel spins.", "The band gap is indirect, from the zone-boundary point k = (1, 0, 0) to Γ. The least direct gap lies at Γ. Here k is in the reciprocal axes of the conventional cell."], "on_the_method": {"known_error": "On compounds with a large volume per atom in our tests, it missed measured formation enthalpies by 0.06 eV per atom and volumes by 1.7% on average. Its competing phases and elements may have used any of our builds. Put on one zero, their energies agreed within 0.13 meV per atom in nine of ten, but about one magnetic run in fifty ended in another state."}}, "run_times": {"relaxation_and_ground_state": ["The learned potential PET-MAD, first guess at the structure, which DFT may not use (16 atoms): 9 s on 4 vCPUs (Intel Xeon).", "Our DFT code, r²SCAN+rVV10 single point, 2 runs (16 atoms, 16 k-points): 16 s and 24 s (spin-polarised) on 4 vCPUs (Intel Xeon).", "Our DFT code, r²SCAN+rVV10 single point (16 atoms, 18 k-points, spin-polarised): 14 s on 16 vCPUs (Intel Xeon).", "Our DFT code, r²SCAN+rVV10 relaxation, 4 runs (16 atoms): from 5 s (16 k-points, 2 steps) to 17 s (72 k-points, 2 steps) on 16 vCPUs (Intel Xeon), summing to 53 s.", "Our DFT code, r²SCAN+rVV10 single point with band energies, 3 runs (16 atoms, 16 k-points): from 9 s (bands at 18 k-points) to 15 s (bands at 54 k-points) on 16 vCPUs (Intel Xeon), summing to 34 s.", "Our DFT code, r²SCAN+rVV10+SOC single point with band energies (16 atoms, 16 k-points, bands at 11 k-points): 19 s on 16 vCPUs (Intel Xeon).", "Together these used 35 vCPU-minutes."]}}